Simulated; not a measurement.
{"what": "The least recoil energy that knocks Hf off a surface, as in sputtering and in the ion step of plasma atomic layer etching", "surface": "a rearranged form of bare monoclinic HfO₂(001), then modified (O replaced by S: 3 in the cell, or 2.8 per nm²)", "kick": "It's given to the Hf atom, along the outward normal.", "series": "Other records change the material, its ending, the modifier, its coverage, the kicked atoms or the angle.", "method": "Born–Oppenheimer molecular dynamics in plane-wave PAW DFT, with r²SCAN in VASP, a cutoff of 400 eV and no dipole correction. It has Γ alone, Gaussian smearing of 0.08 eV, whose free energy it follows, and the PAW files Hf_pv, O and S.", "search": "The kicked atoms are given one common velocity, and the rest start still, at 0 K. Velocity Verlet moves them on VASP's forces, with no thermostat and a time step that keeps each move under about 0.1 Å. As bonds stretch, the electrons are solved again from spin-polarised starts, and a lower state is taken. A trial near the threshold then goes back to about where that state became the lower. The energy that it still gains is added to the outward motion of the kicked atoms and their ligands. A trial ends once the leading atom has turned back, or has come clear, with whatever it carries, by 2.5 Å more than the covalent radii's sum and at least 4 Å, or by 0.8 Å less once it's over the whole slab and pulled by under 0.2 eV/Å. One that does neither in 1.6 ps or 700 steps, or that nears the slab's next image, counts as not leaving. One that is clear counts as leaving if it has energy to spare. That is its kinetic energy along the normal, less the binding that remains and the numerical drift of the total energy, of which a hot molecule, or one with atoms that weren't kicked, is charged only its rise's share. The binding comes from the slab and the fragment calculated apart, each neutral and as it stands. Kicks are tried until one that takes it off and one that doesn't lie within 6%. That assumes that a stronger kick never does less, which can fail where the atom runs into others or can take them with it. Where that seemed likely, a weaker kick was tried too.", "limits": "This is one site and one direction, and counts only the first flight. What leaves is taken to be neutral, and the electrons stay in their lowest state that was found. Their total spin is free to change, which a real flight may be too quick for, and would then cost more. There are no vibrations, which would spread the threshold, and no spin–orbit coupling, which would lower it for a heavy open-shell atom. It isn't the ion energy at which sputtering begins, since an ion passes on only part of its energy, and that has to be turned outwards.", "check_against_measurements": "Three thresholds in r²SCAN were checked against electron-beam damage. A threshold's largest part is the energy to free an atom, which was checked by 24 elements' cohesive energies, without zero-point or spin–orbit terms. In r²SCAN those are a mean of 0.36 eV (6%) off, and the differences between elements 0.51 eV (25%), of which 94% have the right sign. The three thresholds meet the marks that were set beforehand, and those differences miss theirs, of 20%. Neither check has a surface of this sort, so it's unchecked.", "slab": "Hf₃₂O₆₁S₃, over 106 Å². The slab was cut from the bulk crystal, with 4 trilayers, of which the lowest is held. Its back is bare and relaxed. All that, and any count in its name, describes the surface as it was first made. A further search with nothing added, on learned potentials and then in DFT, found a rearranged form, which is the start here. Its energy against the first, in eV a cell, is -0.35 in r²SCAN+rVV10, -0.07 in RPBE and -0.15 in rev-vdW-DF2. Back bonds broken: 2 Hf–O. New ones: 2 Hf–O. A real surface needn't have this form. The modified layer is the lowest, in r²SCAN+rVV10 in our DFT code, of those that learned potentials proposed after 4,777 trial structures. A plasma leaves a layer that is less ordered, and often thicker. Its lattice is r²SCAN+rVV10's, from our DFT code. Its free atoms were relaxed in r²SCAN in VASP, to a largest force of 0.03 eV/Å.", "threshold_in_r²SCAN": {"eV": 16.4, "between_eV": [16.09, 16.98], "found": "where the spare energy vanishes, by interpolation", "the_Hf_leaves_just_above_it_as": "HfOS"}, "the_kicked_atoms": {"about": "In r²SCAN, before the kick. Bonds are judged by distance, up to 1.25 times the covalent radii's sum, but none is counted between a compound's cations, and only one for an H on a non-metal. Bader's charges scatter by about 0.1 e between like atoms.", "kicked_mass_Da": 178.5, "depth_of_the_Hf_under_the_highest_atom_Å": 1.16, "bonds_to_the_rest_Å": {"Hf–O": [1.97, 2.06, 2.1, 2.19], "Hf–S": [2.54, 2.93]}, "in_the_way": "Going straight, a kicked Hf would pass 2.26 Å from S 94. They're 2.54 Å apart at rest, and their covalent radii sum to 2.80. That atom is carried off too.", "Bader_charges_e": {"the_kicked_Hf": 2.5, "mean_of_the_atoms_that_hold_it": {"O": -1.28, "S": -1.18}}, "the_slab's_gap_on_these_k_points_eV": 3.25}, "frozen_removal_energy": {"about": "The energy to take the kicked atoms far away with every atom frozen, theirs and the slab's, as single points on the r²SCAN structure. The slab and the free atoms are each neutral, and each the lowest that a few starting spins led to. The other methods start from r²SCAN's electronic states, and only rVV10 has long-range dispersion. Nothing relaxes, so it's more than a desorption energy.", "eV": {"r²SCAN": 21.9, "r²SCAN+rVV10": 22.22, "PBEsol": 22.01, "RPBE": 19.86, "HSE06": 21.95}, "the_methods": "agree that it costs energy", "spread_eV": 2.36, "spread_%_of_r²SCAN's": 10.8, "moments_in_r²SCAN_μB": {"free Hf": 2, "the slab that is left": 4.0}}, "trials_in_r²SCAN": [{"kick_eV": 16.09, "outcome": "HfOS comes clear, but would fall back", "after_fs": 451, "steps_calculated": 157, "highest_rise_Å": 5.4, "binding_that_remains_eV": 0.2, "spare_eV": -0.3, "drift_of_the_total_energy_%_of_the_kick": 3.4}, {"kick_eV": 16.98, "outcome": "HfOS leaves", "after_fs": 321, "steps_calculated": 120, "highest_rise_Å": 5.52, "kinetic_energy_along_the_normal_eV": 0.93, "binding_that_remains_eV": 0.23, "spare_eV": 0.46, "drift_of_the_total_energy_%_of_the_kick": 2.8}, {"kick_eV": 19.61, "outcome": "HfOS leaves", "after_fs": 202, "steps_calculated": 90, "highest_rise_Å": 5.07, "kinetic_energy_along_the_normal_eV": 3.01, "binding_that_remains_eV": 0.2, "spare_eV": 2.62, "drift_of_the_total_energy_%_of_the_kick": 1.6}, {"kick_eV": 30.97, "outcome": "HfOS leaves", "after_fs": 138, "steps_calculated": 86, "highest_rise_Å": 5.65, "kinetic_energy_along_the_normal_eV": 12.34, "binding_that_remains_eV": 0.18, "spare_eV": 11.93, "drift_of_the_total_energy_%_of_the_kick": 1.0}], "the_slowest_flight_that_left": {"about": "In r²SCAN, after the kick of 16.98 eV. The rise, the kinetic energy and the pull are along the normal, for the centre of mass of the kicked atoms with any ligands that hung on them, less any that have broken away. Their moment is that within the PAW spheres, which hold only part of it.", "columns": ["fs", "rise_Å", "kinetic_energy_eV", "the_cell's_potential_energy_eV", "pull_back_eV_per_Å", "moment_μB"], "rows": [[13.77, 0.58, 14.75, 2.03, 5.9, 0.0], [25.47, 1.02, 12.26, 3.88, 5.05, 0.0], [40.96, 1.56, 9.95, 5.56, 3.68, 0.0], [58.0, 2.09, 8.31, 7.15, 2.28, 0.0], [72.98, 2.52, 7.15, 8.03, 3.89, 0.0], [93.98, 3.05, 4.46, 10.35, 5.04, 0.0], [117.97, 3.51, 2.59, 11.72, 5.17, 0.0], [154.83, 4.01, 1.35, 12.32, 2.15, 0.0], [209.59, 4.5, 0.57, 12.22, -0.57, 0.0], [270.78, 5.01, 0.72, 12.83, -2.8, 0.0], [321.13, 5.52, 1.0, 12.71, 2.09, 0.0]], "hardest_pull_eV_per_Å": 5.9, "at_a_rise_of_Å": 0.58, "as_HfOS_comes_clear": {"angle_from_the_normal_deg": 33, "kinetic_energy_of_its_sideways_motion_eV": 0.38, "kinetic_energy_of_its_rotation_and_vibration_eV": 0.71, "kinetic_energy_of_the_slab_eV": 2.73, "largest_move_of_an_atom_of_the_slab_Å": 1.1}}, "least_energy_of_a_particle_that_could_give_the_kick": {"about": "By the kinematics of one elastic head-on collision, from the r²SCAN threshold. They hold only for one direct hit from behind the atom, as by an electron that has crossed a thin foil, and aren't thresholds for a plasma's ions.", "an_ion_eV": {"He": 192.0, "Ne": 45.1, "Ar": 27.5, "Kr": 18.9, "Xe": 16.8}, "an_electron_keV": 765.0}, "tests_of_the_method": {"The frozen removal energy in r²SCAN on a shifted 2×2 mesh": {"eV": 21.94, "difference_eV": 0.03, "difference_%": 0.2}}, "structure": {"about": "In Å, with atoms counted from 0.", "cell": [[10.179, 0.0, 0.0], [0.0, 10.368, 0.0], [0.0, 0.0, 24.3]], "symbols": ["O", "O", "O", "O", "O", "O", "O", "O", "Hf", "Hf", "Hf", "Hf", "Hf", "Hf", "Hf", "Hf", "O", "O", "O", "O", "O", "O", "O", "O", "O", "O", "O", "O", "O", "O", "O", "O", "Hf", "Hf", "Hf", "Hf", "Hf", "Hf", "Hf", "Hf", "O", "O", "O", "O", "O", "O", "O", "O", "O", "O", "O", "O", "O", "O", "O", "O", "Hf", "Hf", "Hf", "Hf", "Hf", "Hf", "Hf", "Hf", "O", "O", "O", "O", "O", "O", "O", "O", "O", "O", "O", "O", "O", "O", "O", "O", "Hf", "Hf", "Hf", "Hf", "Hf", "Hf", "Hf", "Hf", "O", "O", "O", "O", "O", "S", "S", "S"], "positions": [[4.043, 3.686, 2.0], [4.043, 8.87, 2.0], [9.132, 3.686, 2.0], [9.132, 8.87, 2.0], [1.29, 1.035, 2.263], [1.29, 6.219, 2.263], [6.38, 1.035, 2.263], [6.38, 6.219, 2.263], [2.806, 4.949, 2.895], [2.806, 10.134, 2.895], [7.896, 4.949, 2.895], [7.896, 10.134, 2.895], [0.106, 2.399, 3.099], [0.106, 7.583, 3.099], [5.196, 2.399, 3.099], [5.196, 7.583, 3.099], [1.55, 3.67, 3.667], [1.55, 8.854, 3.667], [6.64, 3.67, 3.667], [6.64, 8.854, 3.667], [3.633, 1.3, 3.998], [3.633, 6.484, 3.998], [8.723, 1.3, 3.998], [8.723, 6.484, 3.998], [3.91, 3.978, 4.616], [3.906, 9.16, 4.6], [9.008, 3.978, 4.589], [9.006, 9.155, 4.577], [0.88, 1.591, 4.974], [0.876, 6.776, 4.977], [5.966, 1.587, 4.967], [5.962, 6.778, 4.992], [2.455, 2.811, 5.469], [2.464, 7.985, 5.47], [7.556, 2.799, 5.449], [7.556, 7.996, 5.461], [4.736, 0.246, 5.815], [4.753, 5.425, 5.835], [9.845, 0.224, 5.803], [9.842, 5.422, 5.814], [1.232, 4.176, 6.308], [1.204, 9.308, 6.332], [6.308, 4.147, 6.3], [6.281, 9.324, 6.312], [3.191, 1.317, 6.707], [3.206, 6.496, 6.71], [8.285, 1.28, 6.665], [8.297, 6.486, 6.708], [3.586, 3.861, 7.251], [3.57, 9.045, 7.21], [8.694, 3.833, 7.168], [8.659, 9.011, 7.147], [0.464, 1.013, 7.621], [0.496, 6.227, 7.656], [5.561, 1.051, 7.613], [5.563, 6.192, 7.688], [2.051, 4.966, 8.104], [2.011, 10.108, 8.118], [7.138, 4.881, 8.1], [7.165, 10.167, 8.047], [4.327, 2.365, 8.481], [4.398, 7.631, 8.495], [9.467, 2.417, 8.469], [9.349, 7.53, 8.474], [0.888, 3.593, 8.978], [0.626, 8.939, 9.089], [5.914, 3.561, 9.001], [5.818, 9.02, 9.043], [2.818, 1.236, 9.306], [2.902, 6.424, 9.336], [7.902, 1.317, 9.228], [7.912, 6.333, 9.286], [3.231, 3.899, 10.044], [3.065, 9.043, 9.845], [8.314, 3.836, 9.826], [8.243, 9.032, 9.732], [5.174, 1.534, 10.311], [5.244, 6.945, 10.335], [0.162, 1.478, 10.259], [0.003, 6.72, 10.32], [1.625, 2.764, 10.842], [1.68, 7.729, 10.782], [6.891, 2.516, 10.64], [6.55, 8.433, 10.974], [3.823, 0.252, 11.016], [4.092, 5.5, 11.012], [9.567, -0.233, 10.838], [8.654, 5.588, 11.099], [0.778, 9.155, 11.782], [5.072, 9.381, 11.864], [2.652, 1.5, 11.953], [2.829, 6.588, 11.947], [7.752, 7.151, 11.879], [6.174, 4.403, 12.112], [10.446, 4.207, 12.262], [7.73, 0.569, 12.206]], "held_atoms": [0, 1, 2, 3, 4, 5, 6, 7, 8, 9, 10, 11, 12, 13, 14, 15, 16, 17, 18, 19, 20, 21, 22, 23], "kicked_atoms": [87], "direction_of_the_kick": [0, 0, 1], "moves_of_over_0.2_Å_by_the_end_of_the_trial_at_16.98_eV": {"O 42": [-0.03, -0.01, 0.24], "O 51": [-0.01, 0.13, 0.16], "Hf 58": [0.16, 0.19, 0.21], "Hf 59": [0.05, 0.2, -0.02], "Hf 60": [0.23, 0.25, -0.03], "Hf 61": [-0.17, -0.08, -0.1], "Hf 62": [-0.01, 0.16, 0.31], "Hf 63": [0.12, 0.11, 0.13], "O 64": [0.08, 0.06, 0.29], "O 66": [-0.1, 0.35, 0.28], "O 68": [0.25, 0.04, -0.09], "O 70": [0.23, -0.05, 0.22], "O 71": [-0.15, 0.41, -0.04], "O 72": [0.15, -0.12, 0.17], "O 73": [0.16, -0.02, 0.31], "O 75": [0.04, 0.1, 0.17], "O 76": [0.26, -0.07, 0.12], "O 77": [-0.02, -0.24, -0.04], "O 78": [0.19, 0.02, 0.12], "Hf 80": [0.5, -0.43, -0.25], "Hf 81": [-0.06, 0.17, 0.13], "Hf 82": [-0.05, 0.22, 0.3], "Hf 83": [0.07, -0.36, -0.5], "Hf 84": [0.5, -0.23, 0.14], "Hf 85": [-0.03, -0.11, 0.22], "Hf 86": [-0.14, 0.24, 0.22], "Hf 87": [-1.04, -0.62, 5.52], "O 88": [-0.21, 0.06, 0.11], "O 89": [0.62, -0.23, 0.0], "O 90": [0.22, -0.33, 0.0], "O 92": [-0.7, -3.06, 6.1], "S 93": [-0.33, -0.14, 0.34], "S 94": [-0.5, 1.32, 3.94], "S 95": [0.54, 0.87, 0.41]}}, "run_times": ["r²SCAN relaxation in VASP (96 atoms): 773 s on 16 vCPUs (AMD EPYC).", "single point in VASP (r²SCAN), 8 runs (93 to 96 atoms): 151 to 1,243 s each on 16 vCPUs (AMD EPYC, Intel Xeon).", "single points of a free atom or molecule in VASP, in several spin states (r²SCAN), 5 runs (1 to 3 atoms): 97 to 712 s each on 16 vCPUs (AMD EPYC, Intel Xeon).", "a leg of a r²SCAN trajectory in VASP, 10 runs (96 atoms): 1,662 to 4,692 s each on 16 vCPUs (AMD EPYC, Intel Xeon).", "single points in VASP (r²SCAN, r²SCAN+rVV10, PBEsol, RPBE), 2 runs (95 to 96 atoms): 283 to 670 s each on 16 vCPUs (AMD EPYC).", "single points of a free atom or molecule in VASP, in several spin states (r²SCAN, r²SCAN+rVV10, PBEsol, RPBE) (1 atoms): 642 s on 16 vCPUs (AMD EPYC).", "r²SCAN single point in VASP, with Bader's charges by critic2 (96 atoms): 149 s on 16 vCPUs (AMD EPYC).", "single points in VASP (r²SCAN, HSE06), 2 runs (95 to 96 atoms): 861 to 2,487 s each on 16 vCPUs (AMD EPYC).", "single points of a free atom or molecule in VASP, in several spin states (r²SCAN, HSE06) (1 atoms): 798 s on 16 vCPUs (Intel Xeon)."]}